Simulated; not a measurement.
{"formula": "BaIrSbO6", "space_group": "P312", "property": "phonon spectrum", "method": {"name": "harmonic phonons by finite displacements in r²SCAN", "program": "The DFT code for the forces and phonopy 4.13 for the interpolation, with our own scripts for the force constants and sums", "known_error": "In our tests of r²SCAN on magnetic insulators, mostly with a U, the highest optical frequency at Γ, without any longitudinal shift, was typically 1% from the measured one and at worst 35% (17 crystals), and the entropy, which lacks the spins' part, up to 22% too low (4)."}, "notes": ["The force constants are from frozen waves at 4 distinct wavevectors, on a superlattice that is at least 10 Å across.", "The LO–TO splitting is from Born charges and ε∞ found by perturbation theory with PBEsol+U, on the crystal as relaxed in PBEsol+U, with a U of 2.5 eV on Ir, so the longitudinal modes and the highest frequency are less sure than the rest.", "The sums over the modes are given whether or not the crystal survives to each temperature, and leave out anharmonicity, thermal expansion and the spins' part.", "An instability between the calculated wavevectors could be missed, as could a weak one to a uniform strain.", "The Debye temperature is that of a Debye spectrum with the same mean frequency, and can lie far from the usual one, which rests on the sound waves.", "The dispersion's lines are in the reciprocal axes of the conventional cell, and run from Γ up to the wave that doubles the primitive cell. A point with * is interpolated, which is least sure for the lowest branches, and can make a real mode imaginary. At ζ = 0 the longitudinal modes have their shift for that direction.", "The values leave out spin–orbit coupling.", "The remaining notes are on the crystal's structure and ground state.", "The ground state's two gaps alone don't show whether spin–orbit coupling has inverted the bands.", "With spin–orbit coupling a gap in r²SCAN is usually too narrow, unless the bands are inverted, so it needn't be nearer the real one than the gap without.", "The magnetic orders were compared without spin–orbit coupling, which is strong on Ir, and can change which is lowest.", "r²SCAN can choose the wrong magnetic order, or give one to a crystal that really has none."], "caution": "The crystal's structure or ground state is in some doubt; see the notes after the results.", "values": {"has_imaginary_modes": false, "highest_frequency_cm-1": 684, "optical_frequencies_at_gamma_cm-1": [87, 87, 107, 157, 202, 202, 240, 261, 266, 266, 305, 305, 435, 435, 512, 512, 544, 547, 547, 614, 620, 645, 645, 677], "frequencies_at_zone_boundary_cm-1": {"L": [39, 63, 76, 95, 97, 116, 165, 198, 208, 213, 233, 237, 254, 313, 333, 447, 452, 507, 534, 543, 578, 588, 593, 618, 627, 651, 654], "A": [49, 49, 74, 74, 78, 142, 157, 194, 194, 248, 250, 267, 267, 309, 309, 438, 438, 519, 519, 547, 550, 550, 620, 639, 639, 672, 684], "M": [49, 58, 82, 94, 98, 107, 167, 201, 204, 217, 235, 240, 255, 311, 330, 449, 449, 505, 540, 546, 560, 579, 600, 624, 638, 641, 659]}, "dispersion_cm-1": {"(ζ, 0, 0)": {"ζ = 0": [0, 0, 0, 87, 98, 107, 157, 202, 203, 240, 261, 266, 273, 305, 310, 435, 471, 512, 538, 544, 547, 597, 614, 620, 645, 645, 677], "ζ = 1/4*": [34, 50, 78, 82, 105, 112, 139, 201, 201, 234, 248, 255, 267, 306, 321, 440, 459, 516, 530, 548, 552, 598, 599, 622, 642, 643, 668], "ζ = 1/2": [49, 58, 82, 94, 98, 107, 167, 201, 204, 217, 235, 240, 255, 311, 330, 449, 449, 505, 540, 546, 560, 579, 600, 624, 638, 641, 659]}, "(ζ, ζ, 0)": {"ζ = 0": [0, 0, 0, 87, 98, 107, 157, 202, 203, 240, 261, 266, 273, 305, 310, 435, 471, 512, 538, 544, 547, 597, 614, 620, 645, 645, 677], "ζ = 1/3*": [68, 70, 90, 90, 96, 105, 173, 181, 188, 230, 234, 259, 260, 290, 337, 433, 473, 500, 521, 551, 562, 566, 610, 626, 629, 651, 654], "ζ = 1/2": [49, 58, 82, 94, 98, 107, 167, 201, 204, 217, 235, 240, 255, 311, 330, 449, 449, 505, 540, 546, 560, 579, 600, 624, 638, 641, 659]}, "(0, 0, ζ)": {"ζ = 0": [0, 0, 0, 87, 87, 134, 163, 202, 202, 246, 261, 266, 266, 305, 305, 435, 435, 512, 512, 546, 547, 547, 620, 645, 645, 670, 677], "ζ = 1/4*": [30, 32, 54, 82, 82, 138, 161, 197, 199, 245, 258, 266, 267, 307, 308, 436, 437, 513, 519, 546, 547, 551, 620, 642, 642, 671, 681], "ζ = 1/2": [49, 49, 74, 74, 78, 142, 157, 194, 194, 248, 250, 267, 267, 309, 309, 438, 438, 519, 519, 547, 550, 550, 620, 639, 639, 672, 684]}}, "density_of_states": {"bin_width_cm-1": 40, "percent_of_modes": [1, 10, 10, 4, 5, 10, 8, 4, 3, 0, 2, 6, 3, 11, 5, 10, 8, 0]}, "mean_frequency_cm-1": 350, "mean_frequency_by_element_cm-1": {"Ba": 89, "Ir": 195, "Sb": 221, "O": 441}, "debye_temperature_of_the_mean_frequency_K": 671, "widest_gap_cm-1": 90, "branch_groups": [{"branches": 13, "range_cm-1": [0, 274], "kinetic_energy_percent": {"O": 39, "Ba": 23, "Ir": 19, "Sb": 19}}, {"branches": 2, "range_cm-1": [289, 341], "kinetic_energy_percent": {"O": 76, "Sb": 13, "Ir": 11}}, {"branches": 2, "range_cm-1": [431, 478], "kinetic_energy_percent": {"O": 97}}, {"branches": 10, "range_cm-1": [499, 684], "kinetic_energy_percent": {"O": 94}}], "zero_point_energy_meV_per_atom": 65.1, "vibrational_free_energy_meV_per_atom": {"50 K": 65, "100 K": 62, "200 K": 51, "298 K": 32, "600 K": -61, "1000 K": -240}, "vibrational_entropy_J_per_K_mol_atoms": {"50 K": 2.4, "100 K": 6.7, "200 K": 14.9, "298 K": 21.7, "600 K": 36.7, "1000 K": 48.8}, "isochoric_heat_capacity_J_per_K_mol_atoms": {"50 K": 4.2, "100 K": 8.7, "200 K": 15.2, "298 K": 19.1, "600 K": 23.1, "1000 K": 24.2}, "isochoric_specific_heat_at_298_K_J_per_g_K": 0.313, "mean_on_site_force_constant_N_per_m": {"Ba": 75, "Ir": 694, "Sb": 509, "O": 213}, "rms_displacement_along_one_axis_at_298_K_Å": {"Ba": 0.097, "Ir": 0.07, "Sb": 0.073, "O": 0.096}, "rms_displacement_along_one_axis_at_0_K_Å": {"Ba": 0.039, "Ir": 0.028, "Sb": 0.032, "O": 0.058}, "rms_displacement_by_axis_at_298_K_Å": {"Ba": {"c": 0.08, "perpendicular to c": 0.104}, "Ir": {"c": 0.078, "perpendicular to c": 0.065}, "Sb": {"c": 0.085, "perpendicular to c": 0.067}, "O": {"c": 0.099, "perpendicular to c": 0.094}}}, "structure": {"cell": {"a": 5.304, "c": 5.761}, "sites": [["Ba", "1a", 0, 0, 0], ["Ir", "1d", "1/3", "2/3", 0.5], ["Sb", "1f", "2/3", "1/3", 0.5], ["O", "6l", 0.0047, 0.3886, 0.3073]], "relaxed_in": "r²SCAN", "starting_structure": "a calculated one from the Alexandria database"}, "ground_state": {"method": "r²SCAN", "program": "dft", "energy_above_hull_meV_per_atom": 39, "magnetic_order": "antiferromagnetic"}, "notes_on_the_results": {"notes": ["The optical frequencies at Γ are without the shift of the longitudinal modes, which takes none above the highest.", "The zone's boundary is listed only where a wave doubles the cell. The softest mode there has 36% of its kinetic energy on Ba, 27% on Ir, 19% on O and 18% on Sb, and moves the atoms mostly perpendicular to c.", "The forces are those of its calculated antiferromagnetic order at 0 K.", "The remaining notes are on the crystal's structure and ground state.", "Without a U, the gap in r²SCAN of a compound with moments on an open d shell can be several times too narrow.", "By the formula's charges, its Ir has four 5d electrons, and in an octahedron spin–orbit coupling usually leaves such an ion with no moment (J = 0). So the real crystal may well have no moments on Ir, and no order of them. In our tests K₂OsBr₆ and Ba₂YIrO₆ kept their moments even with the coupling, though both are really non-magnetic (Warzanowski et al., doi:10.1103/PhysRevB.108.125120, 2023; and Hammerath et al., arXiv:1707.06027, 2017)."]}, "run_times": {"this_property": ["r²SCAN single point, 47 runs (spin-polarised): from 20 s (18 atoms, 256 k-points) to 1.8 min (36 atoms, 128 k-points) on 16 vCPUs (AMD EPYC), summing to 47 min.", "PBEsol+U single point, 6 runs (18 atoms, spin-polarised): from 9 s (32 k-points, light settings) to 30 s (192 k-points) on 4 vCPUs (AMD EPYC), summing to 1.8 min.", "PBEsol+U search for the lowest filling of the orbitals, 2 runs (18 atoms, 12 k-points, spin-polarised, light settings): 6 to 7 s each on 4 vCPUs (AMD EPYC).", "PBEsol+U relaxation (18 atoms, 75 k-points, spin-polarised, 5 steps): 13 s on 16 vCPUs (AMD EPYC).", "PBEsol+U single point with band energies, 3 runs (18 atoms, 196 k-points, spin-polarised): from 13 s (bands at 36 k-points) to 26 s (bands at 71 k-points) on 16 vCPUs (AMD EPYC), summing to 53 s.", "PBEsol+U DFPT permittivity and Born charges with their ground state (18 atoms, 196 k-points, further k-points of its own for the field's response, spin-polarised): 57 s on 16 vCPUs (AMD EPYC).", "phonopy, phonon spectrum and thermal properties from given force constants (9 atoms): 3 s on 4 vCPUs (AMD EPYC).", "phonopy, phonon density of states from given force constants (9 atoms): 3 s on 4 vCPUs (AMD EPYC).", "phonopy, phonon dispersion from given force constants (9 atoms): 2 s on 4 vCPUs (AMD EPYC).", "Together these used 13 vCPU-hours."]}}